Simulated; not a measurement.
{"formula": "Ba5Au3", "space_group": "C2/m", "property": "electric field gradients and quadrupole couplings", "method": {"name": "r²SCAN", "program": "dft", "known_error": "These runs use's own PAW data, which differ from the ground state's."}, "notes": ["The gradients are for atoms at rest. Vzz is the tensor's principal value of largest size. A coupling is the size of eQVzz/h, for the isotope's tabulated quadrupole moment Q (Stone, IAEA, INDC(NDS)-0833, 2021). A site's number counts its element's sites in the structure's order.", "Spin–orbit coupling is left out, which can move the gradients at and beside Au. In our tests it moved some heavy elements' by next to nothing, and Bi's in Bi₂Se₃ by over half."], "caution": "Some of these results are doubtful; see the notes after them.", "structure": {"cell": {"a": 7.789, "b": 18.636, "c": 8.87, "beta": 102.81}, "sites": [["Ba", "4i", 0.2455, 0, 0.4765], ["Ba", "8j", 0.1901, 0.3048, 0.6986], ["Ba", "8j", 0.2327, 0.1076, 0.8842], ["Au", "4g", 0, 0.2476, 0], ["Au", "4h", 0, 0.1523, 0.5], ["Au", "4i", 0.4456, 0, 0.1917]], "relaxed_in": "r²SCAN", "starting_structure": "a calculated one from the Alexandria database"}, "values": {"sites": {"Ba1": {"Vzz_1e21_V_per_m2": 3.31, "asymmetry": 0.9, "isotope": "137Ba", "quadrupole_coupling_size_MHz": 18.9, "highest_NQR_line_MHz": 10.6}, "Ba2": {"Vzz_1e21_V_per_m2": -4.95, "asymmetry": 0.23, "isotope": "137Ba", "quadrupole_coupling_size_MHz": 28.2, "highest_NQR_line_MHz": 14.2}, "Ba3": {"Vzz_1e21_V_per_m2": -5.93, "asymmetry": 0.65, "isotope": "137Ba", "quadrupole_coupling_size_MHz": 33.8, "highest_NQR_line_MHz": 18.1}, "Au1": {"Vzz_1e21_V_per_m2": 7.73, "asymmetry": 0.33, "Vzz_axis": "at 26° to its shortest bond (to Ba)", "isotope": "197Au", "quadrupole_coupling_size_MHz": 102, "highest_NQR_line_MHz": 52.1}, "Au2": {"Vzz_1e21_V_per_m2": 9.79, "asymmetry": 0.92, "Vzz_axis": "at 18° to its shortest bond (to Ba)", "isotope": "197Au", "quadrupole_coupling_size_MHz": 130, "highest_NQR_line_MHz": 73.4}, "Au3": {"Vzz_1e21_V_per_m2": -10.4, "asymmetry": 0.39, "Vzz_axis": "along b", "isotope": "197Au", "quadrupole_coupling_size_MHz": 137, "highest_NQR_line_MHz": 70.4}}}, "ground_state": {"method": "r²SCAN", "program": "dft", "energy_above_hull_meV_per_atom": 25, "magnetic_order": "none"}, "notes_on_the_results": {"notes": ["By Löwdin's projections in the DFT code, Au1's d orbitals hold 9.70 electrons, and dxy + dx²−y² − (dxz + dyz)/2 − dz² is +0.01, with z along the axis of Vzz; Au2's d orbitals hold 9.70 electrons, and dxy + dx²−y² − (dxz + dyz)/2 − dz² is 0.00, with z along the axis of Vzz; Au3's d orbitals hold 9.71 electrons, and dxy + dx²−y² − (dxz + dyz)/2 − dz² is −0.01, with z along the axis of Vzz. These counts move charge from anions to cations, so they compare only between sites with like neighbours, and to about 0.03 electron. A positive imbalance makes Vzz more positive, but uneven p orbitals, which aren't counted, often outweigh it.", "The gradient at Au1, Au2 and Au3 is less sure than the known error says. Those of linear gold(I) were 11 to 38% too small, and those of square-planar gold(III) up to 1.9 mm/s off, most of all where the measured one is near zero.", "At Ba1, Ba2 and Ba3, a coarser mesh of k-points may change the gradient by up to a quarter, or by 0.04 × 10²¹ V/m² where it is small.", "Where the asymmetry is near 1, Vzz's sign and axis say little."]}, "run_times": {"this_property": ["r²SCAN single point with electric field gradients (16 atoms, 324 k-points): 77 s on 16 vCPUs (Intel Xeon).", "r²SCAN single point with electric field gradients on a coarser k-mesh as a check (16 atoms, 160 k-points): 2.6 min on 4 vCPUs (Intel Xeon).", "r²SCAN single point (16 atoms, 160 k-points): 61 s on 16 vCPUs (Intel Xeon).", "Together these used 47 vCPU-minutes."]}}